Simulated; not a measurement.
{"material": "ScRu on GaN(0001)", "family": "contacts to nitride semiconductors", "design": {"semiconductor": "GaN", "face": "(0001)", "contact": "ScRu"}, "name": "ScRu on GaN(0001)", "semiconductor": "GaN", "semiconductor_face": "(0001)", "contact": "ScRu", "contact_structure": "relaxed from COD 1523180", "contact_space_group": "Pm-3m", "spin": "none, so any magnetic order is left out", "terminating_element": null, "segregated_element": null, "method": "Periodic cells of alternating semiconductor and contact, each with two interfaces and its own orientation of the contact, which takes the strain. The learned potential PET-MAD chose each cell's endings and arrangement. Our DFT code then relaxed all but the semiconductor's middle in r²SCAN (PAW, 480 eV). A barrier joins r²SCAN's Fermi level to the bulk's HSE06 band edges through the electrostatic potential in that middle, with spin–orbit coupling in the valence edge. It is the named face's, and the interface energy is the mean of that face's and the opposite one's. The interface energy is against the bulk semiconductor and the strained contact, whose strain energy is the learned potential's, at the chemical potentials given, which are in the middle of any range that is left free, and against the pure element for any added atoms. That with no reservoir has each cell at the potentials that favour it least, of those that the two crystals allow. A relaxation has settled once its forces are under 0.12 eV/Å and the next step promises under 0.03 eV, or once they are under 0.35 eV/Å and two steps have gained under 0.03 eV.", "check_against_measurements": {"summary": "This method failed its comparison with measurements on such contacts. Against published electron barriers of 13 contacts on GaN and AlN, it was 1.16 eV off (root mean square), though studies of n-type and p-type layers differ by more than that among themselves. Within one study, the difference between two contacts was 1.00 eV off, which is worse than the 0.42 eV of predicting none. AlGaN₂, BN, most compounds and interface energies are unchecked. That comparison came before the search was made to favour stoichiometric faces, and a rerun of most of its cases was still worse than predicting none. The calculated gaps of GaN and AlN are 3.15 and 5.61 eV, against a measured 3.43 (Liu et al., MRS Proceedings) and 6.02 (Physical Review B 82, 075208, 2010). So these values are this method's, and aren't known to be a real contact's.", "properties": {}}, "notes": ["with one cell, the barrier is that of the arrangement found, and another search could give a different one", "on this polar face the barrier is rough, as the potential's slope in the semiconductor's middle is followed in a straight line to the face", "every interface is clean and at 0 K; the search lets the outer 3 to 4 Å of each crystal mix, which for a reactive metal can take up most or all of the contact, as that may be only 11 Å thick", "the search is short and can miss the lowest arrangement, and the barriers have no image lowering or band bending", "the k-mesh is shifted to leave out the zone's centre, so states at a band's very edge aren't sampled; a negative barrier means that the Fermi level lies in the band, and its size is rough", "VASP supplied the band edges' small steps from the k-mesh to the true extrema, and the spin–orbit shift", "in choosing the cells, any more or less N than a stoichiometric face has was priced at whichever end of the semiconductor's range of chemical potentials favours it least", "the search could add or remove outer atoms, so the element that meets the contact needn't be the one that usually ends this face"], "caution": "Some of these results are doubtful; see the notes after them.", "electron_barrier_eV": 1.04, "hole_barrier_eV": 2.11, "hse06_band_gap_eV": 3.15, "interface_energy_J_per_m2": 0.9, "interface_energy_with_no_reservoir_J_per_m2": 1.85, "values_are": "means over the cells", "cells_without_a_result": 0, "barrier_standard_error_eV": 0.27, "barrier_standard_error_is": "from the 0.27 eV by which such a contact's cells usually scatter", "chemical_potentials_against_the_elements_eV": {"Ga": -0.65, "N": -0.65, "Sc": -0.58, "Ru": -0.58}, "cells": [{"contact_face": "(111)", "contact_strains_percent": [-6.6, -6.6], "area_angstrom2": 61.6, "formula": "Ga56N61Ru23Sc30", "electron_barrier_eV": 1.04, "hole_barrier_eV": 2.11, "interface_energy_J_per_m2": 0.9, "rough_electron_barrier_at_the_opposite_face_eV": 0.7, "depth_of_the_deepest_atom_whose_bonding_differs_from_the_bulks_angstrom": 5.2, "k_mesh": [4, 4, 1], "largest_force_eV_per_angstrom": 0.055, "relaxation_settled": true, "thickest_mixed_layer_angstrom": 1.4, "contact_atoms": 53, "contact_atoms_over_3.6_angstrom_from_the_semiconductors": 32, "structure_from_the_learned_potential": {"lattice_angstrom": [[-1.594, 8.284, 0.0], [-6.377, -5.523, 0.0], [0.723, 1.823, 35.865]], "species": ["Ru", "Ru", "Ru", "Ru", "Sc", "Sc", "Sc", "Sc", "Ru", "Ru", "Ru", "Ru", "Sc", "Sc", "Sc", "Sc", "Sc", "N", "N", "N", "N", "N", "N", "N", "Ga", "Ga", "Ga", "Ga", "Ga", "Ga", "Ga", "N", "N", "N", "N", "N", "N", "N", "Ga", "Ga", "Ga", "Ga", "Ga", "Ga", "Ga", "N", "N", "N", "N", "N", "N", "N", "Ga", "Ga", "Ga", "Ga", "Ga", "Ga", "Ga", "N", "N", "N", "N", "N", "N", "N", "Ga", "Ga", "Ga", "Ga", "Ga", "Ga", "Ga", "N", "N", "N", "N", "N", "N", "N", "Ga", "Ga", "Ga", "Ga", "Ga", "Ga", "Ga", "N", "N", "N", "N", "N", "N", "N", "Ga", "Ga", "Ga", "Ga", "Ga", "Ga", "Ga", "N", "N", "N", "N", "N", "N", "N", "Ga", "Ga", "Ga", "Ga", "Ga", "Ga", "Ga", "Ga", "Ga", "Ga", "N", "N", "N", "N", "Ga", "N", "N", "N", "Ga", "Ga", "Ga", "Sc", "N", "Sc", "N", "Sc", "N", "N", "Sc", "N", "Sc", "Ru", "Ru", "Ru", "Sc", "Sc", "Sc", "Sc", "Ru", "Ru", "Ru", "Ru", "Sc", "Sc", "Sc", "Sc", "Ru", "Ru", "Ru", "Ru", "Sc", "Sc", "Sc", "Sc", "Ru", "Ru", "Ru", "Ru", "Sc", "Sc", "Sc", "Sc"], "cartesian_positions_angstrom": [[-4.81, -2.781, -15.871], [-1.634, -0.006, -15.83], [-2.423, 4.106, -15.828], [-5.592, 1.371, -15.823], [-1.621, 6.429, -14.952], [-0.749, 2.301, -14.88], [-4.039, -0.551, -14.901], [-4.871, 3.713, -14.88], [-3.214, 1.828, -14.146], [-6.516, -0.857, -13.702], [-2.296, -2.272, -13.703], [-7.216, 3.059, -13.665], [-4.807, -2.762, -12.819], [-1.971, 0.302, -12.587], [-5.078, 1.438, -12.521], [-2.591, 3.639, -12.506], [-1.588, 6.426, -11.958], [-3.183, 0.032, -10.747], [-4.743, 2.738, -10.754], [-3.105, 5.477, -10.774], [-1.665, 8.233, -10.786], [-4.783, -2.763, -10.71], [-6.374, 0.096, -10.767], [-1.627, 2.758, -10.732], [-4.767, 4.594, -10.137], [-6.396, -3.692, -10.143], [-4.779, -0.907, -10.129], [-3.18, 1.836, -9.989], [-1.696, -0.954, -9.966], [-1.503, 4.531, -9.952], [-6.348, 1.958, -9.964], [-4.764, 4.606, -8.161], [-6.381, -3.696, -8.162], [-4.789, -0.908, -8.156], [-1.605, -0.932, -8.073], [-3.186, 1.841, -8.068], [-1.571, 4.6, -8.062], [-6.378, 1.864, -8.071], [-4.782, -2.762, -7.513], [-4.768, 2.791, -7.44], [-3.194, 5.505, -7.44], [-3.214, -0.004, -7.439], [-1.572, 2.739, -7.44], [-6.351, 0.008, -7.439], [-0.011, 0.019, -7.442], [-4.782, -2.762, -5.549], [-6.371, 0.003, -5.508], [-3.192, -0.003, -5.507], [-4.781, 2.769, -5.508], [-0.002, 0.003, -5.51], [-1.587, 2.758, -5.507], [-3.188, 5.519, -5.509], [-6.367, -3.678, -4.862], [-1.591, 4.602, -4.862], [-4.782, -0.929, -4.863], [-6.375, 1.845, -4.861], [-1.595, -0.92, -4.861], [-3.187, 1.842, -4.861], [-4.788, 4.609, -4.863], [-6.377, -3.682, -2.917], [-1.594, 4.602, -2.917], [-4.783, -0.92, -2.917], [-6.377, 1.841, -2.917], [-1.594, -0.92, -2.917], [-3.188, 1.841, -2.917], [-4.783, 4.602, -2.917], [-4.783, -2.761, -2.277], [-6.377, 0.0, -2.277], [-3.188, 0.0, -2.277], [-4.783, 2.761, -2.277], [0.0, 0.0, -2.277], [-1.594, 2.761, -2.277], [-3.188, 5.522, -2.277], [-4.783, -2.761, -0.32], [-6.377, 0.0, -0.32], [-3.188, 0.0, -0.32], [-4.783, 2.761, -0.32], [0.0, 0.0, -0.32], [-1.594, 2.761, -0.32], [-3.188, 5.522, -0.32], [-6.377, -3.682, 0.32], [-1.594, 4.602, 0.32], [-4.783, -0.92, 0.32], [-6.377, 1.841, 0.32], [-1.594, -0.92, 0.32], [-3.188, 1.841, 0.32], [-4.783, 4.602, 0.32], [-6.377, -3.682, 2.277], [-1.594, 4.602, 2.277], [-4.783, -0.92, 2.277], [-6.377, 1.841, 2.277], [-1.594, -0.92, 2.277], [-3.188, 1.841, 2.277], [-4.783, 4.602, 2.277], [-4.783, -2.761, 2.917], [-6.377, 0.0, 2.917], [-3.188, 0.0, 2.917], [-4.783, 2.761, 2.917], [0.0, 0.0, 2.917], [-1.594, 2.761, 2.917], [-3.188, 5.522, 2.917], [-4.815, -2.734, 4.857], [-6.412, -0.017, 4.937], [-3.126, 0.082, 4.801], [-4.798, 2.771, 4.954], [0.009, -0.095, 4.816], [-1.574, 2.797, 4.934], [-3.219, 5.479, 4.96], [-6.364, -3.723, 5.53], [-1.605, 4.599, 5.674], [-4.747, -0.879, 5.483], [-6.372, 1.812, 5.445], [-1.621, -0.934, 5.466], [-3.151, 1.89, 5.566], [-4.879, 4.637, 5.578], [-3.753, -0.186, 7.497], [-6.438, -5.044, 7.511], [-4.745, 2.87, 8.217], [-5.025, 4.677, 7.552], [-1.728, -0.808, 7.473], [-3.268, 1.824, 7.596], [-6.468, 1.937, 8.017], [-3.418, 5.611, 8.166], [-1.696, 4.655, 7.807], [-4.884, -1.033, 8.83], [-6.8, -3.811, 8.949], [-6.498, 0.025, 8.693], [-4.905, -2.969, 8.812], [-1.935, 2.889, 8.674], [-1.827, -0.268, 9.628], [-3.903, 6.02, 10.037], [-6.468, 2.487, 10.33], [-4.713, -3.548, 10.723], [-2.056, 5.747, 11.069], [-6.331, 0.347, 10.738], [-2.312, 3.271, 10.723], [-4.361, -1.089, 10.875], [-1.999, 7.902, 11.037], [-0.594, 1.875, 11.07], [-4.29, 4.049, 10.866], [-3.279, 1.513, 11.725], [-6.58, -1.392, 12.134], [-1.582, -0.418, 12.866], [-5.752, 0.948, 12.852], [-4.696, -3.362, 12.9], [-2.555, 3.602, 13.027], [-4.092, -0.898, 13.779], [-0.868, 1.822, 13.948], [-4.866, 3.126, 13.898], [-1.713, 5.925, 14.043], [-7.267, 2.737, 15.008], [-4.099, 5.526, 14.96], [-6.426, -1.423, 14.953], [-3.305, 1.299, 14.94], [-4.868, -3.257, 15.922], [-1.692, -0.497, 15.917], [-5.682, 0.893, 15.941], [-2.504, 3.638, 15.952], [-1.698, 5.94, 16.988], [-4.875, 3.183, 16.973], [-0.903, 1.807, 16.965], [-4.081, -0.952, 16.968], [-7.274, 2.728, 17.969], [-4.097, 5.494, 17.987], [-6.461, -1.417, 17.977], [-3.292, 1.332, 17.982], [-2.491, 3.643, 18.901], [-5.694, 0.897, 18.968], [-1.676, -0.495, 18.97], [-4.89, -3.273, 18.968]]}, "structure_relaxed_in_r2scan": {"lattice_angstrom": [[-1.594, 8.284, 0.0], [-6.377, -5.523, 0.0], [0.731, 1.744, 35.859]], "species": ["Ru", "Ru", "Ru", "Ru", "Sc", "Sc", "Sc", "Sc", "Ru", "Ru", "Ru", "Ru", "Sc", "Sc", "Sc", "Sc", "Sc", "N", "N", "N", "N", "N", "N", "N", "Ga", "Ga", "Ga", "Ga", "Ga", "Ga", "Ga", "N", "N", "N", "N", "N", "N", "N", "Ga", "Ga", "Ga", "Ga", "Ga", "Ga", "Ga", "N", "N", "N", "N", "N", "N", "N", "Ga", "Ga", "Ga", "Ga", "Ga", "Ga", "Ga", "N", "N", "N", "N", "N", "N", "N", "Ga", "Ga", "Ga", "Ga", "Ga", "Ga", "Ga", "N", "N", "N", "N", "N", "N", "N", "Ga", "Ga", "Ga", "Ga", "Ga", "Ga", "Ga", "N", "N", "N", "N", "N", "N", "N", "Ga", "Ga", "Ga", "Ga", "Ga", "Ga", "Ga", "N", "N", "N", "N", "N", "N", "N", "Ga", "Ga", "Ga", "Ga", "Ga", "Ga", "Ga", "Ga", "Ga", "Ga", "N", "N", "N", "N", "Ga", "N", "N", "N", "Ga", "Ga", "Ga", "Sc", "N", "Sc", "N", "Sc", "N", "N", "Sc", "N", "Sc", "Ru", "Ru", "Ru", "Sc", "Sc", "Sc", "Sc", "Ru", "Ru", "Ru", "Ru", "Sc", "Sc", "Sc", "Sc", "Ru", "Ru", "Ru", "Ru", "Sc", "Sc", "Sc", "Sc", "Ru", "Ru", "Ru", "Ru", "Sc", "Sc", "Sc", "Sc"], "cartesian_positions_angstrom": [[-4.78, -2.784, -15.952], [-1.613, -0.013, -15.896], [-2.375, 4.118, -15.895], [-5.56, 1.384, -15.847], [-1.602, 6.435, -15.006], [-0.714, 2.277, -14.995], [-4.017, -0.554, -14.971], [-4.8, 3.762, -14.966], [-3.183, 1.824, -14.191], [-6.474, -0.896, -13.878], [-2.286, -2.264, -13.805], [-7.16, 3.089, -13.881], [-4.83, -2.785, -12.858], [-1.956, 0.322, -12.611], [-5.093, 1.545, -12.611], [-2.392, 3.648, -12.645], [-1.571, 6.45, -11.976], [-3.162, 0.025, -10.74], [-4.779, 2.722, -10.73], [-3.089, 5.486, -10.752], [-1.68, 8.216, -10.719], [-4.784, -2.763, -10.721], [-6.39, 0.111, -10.721], [-1.622, 2.77, -10.735], [-4.758, 4.585, -10.168], [-6.399, -3.696, -10.148], [-4.78, -0.895, -10.159], [-3.188, 1.844, -10.029], [-1.686, -0.954, -9.951], [-1.523, 4.541, -9.953], [-6.358, 1.938, -9.939], [-4.768, 4.603, -8.158], [-6.382, -3.694, -8.148], [-4.79, -0.909, -8.154], [-1.61, -0.935, -8.043], [-3.187, 1.841, -8.073], [-1.577, 4.597, -8.046], [-6.381, 1.862, -8.034], [-4.78, -2.761, -7.527], [-4.767, 2.789, -7.45], [-3.2, 5.501, -7.445], [-3.218, -0.001, -7.45], [-1.578, 2.737, -7.45], [-6.354, 0.001, -7.445], [-0.015, 0.018, -7.442], [-4.781, -2.762, -5.545], [-6.372, 0.001, -5.5], [-3.196, -0.001, -5.502], [-4.779, 2.769, -5.501], [-0.005, 0.003, -5.497], [-1.588, 2.756, -5.502], [-3.189, 5.517, -5.5], [-6.368, -3.678, -4.868], [-1.592, 4.599, -4.867], [-4.783, -0.93, -4.868], [-6.375, 1.844, -4.868], [-1.598, -0.921, -4.867], [-3.188, 1.841, -4.866], [-4.79, 4.608, -4.868], [-6.377, -3.682, -2.917], [-1.594, 4.602, -2.917], [-4.783, -0.92, -2.917], [-6.377, 1.841, -2.917], [-1.594, -0.92, -2.917], [-3.188, 1.841, -2.917], [-4.783, 4.602, -2.917], [-4.783, -2.761, -2.277], [-6.377, 0.0, -2.277], [-3.188, 0.0, -2.277], [-4.783, 2.761, -2.277], [0.0, 0.0, -2.277], [-1.594, 2.761, -2.277], [-3.188, 5.522, -2.277], [-4.783, -2.761, -0.32], [-6.377, 0.0, -0.32], [-3.188, 0.0, -0.32], [-4.783, 2.761, -0.32], [0.0, 0.0, -0.32], [-1.594, 2.761, -0.32], [-3.188, 5.522, -0.32], [-6.377, -3.682, 0.32], [-1.594, 4.602, 0.32], [-4.783, -0.92, 0.32], [-6.377, 1.841, 0.32], [-1.594, -0.92, 0.32], [-3.188, 1.841, 0.32], [-4.783, 4.602, 0.32], [-6.377, -3.682, 2.277], [-1.594, 4.602, 2.277], [-4.783, -0.92, 2.277], [-6.377, 1.841, 2.277], [-1.594, -0.92, 2.277], [-3.188, 1.841, 2.277], [-4.783, 4.602, 2.277], [-4.783, -2.761, 2.917], [-6.377, 0.0, 2.917], [-3.188, 0.0, 2.917], [-4.783, 2.761, 2.917], [0.0, 0.0, 2.917], [-1.594, 2.761, 2.917], [-3.188, 5.522, 2.917], [-4.807, -2.73, 4.843], [-6.406, -0.005, 4.913], [-3.122, 0.08, 4.785], [-4.799, 2.768, 4.932], [0.026, -0.094, 4.812], [-1.576, 2.795, 4.917], [-3.21, 5.486, 4.935], [-6.357, -3.719, 5.518], [-1.592, 4.604, 5.652], [-4.753, -0.874, 5.486], [-6.362, 1.809, 5.571], [-1.613, -0.926, 5.442], [-3.162, 1.89, 5.554], [-4.869, 4.63, 5.56], [-3.744, -0.174, 7.489], [-6.443, -5.066, 7.486], [-4.75, 2.883, 8.234], [-4.998, 4.685, 7.522], [-1.728, -0.794, 7.437], [-3.278, 1.826, 7.577], [-6.461, 1.915, 7.805], [-3.4, 5.628, 8.132], [-1.682, 4.661, 7.754], [-4.861, -1.036, 8.826], [-6.796, -3.819, 8.914], [-6.471, 0.045, 8.641], [-4.915, -2.972, 8.749], [-1.928, 2.889, 8.614], [-1.812, -0.212, 9.596], [-3.849, 6.039, 9.993], [-6.429, 2.521, 10.381], [-4.708, -3.496, 10.701], [-2.03, 5.776, 11.041], [-6.327, 0.38, 10.691], [-2.347, 3.243, 10.632], [-4.269, -1.196, 10.836], [-1.985, 7.93, 11.011], [-0.595, 1.899, 11.039], [-4.268, 4.05, 10.849], [-3.264, 1.466, 11.7], [-6.504, -1.415, 12.099], [-1.535, -0.398, 12.859], [-5.692, 0.877, 12.814], [-4.656, -3.375, 12.892], [-2.512, 3.564, 12.94], [-4.033, -0.96, 13.799], [-0.789, 1.803, 13.93], [-4.822, 3.092, 13.845], [-1.693, 5.9, 13.96], [-7.207, 2.684, 14.986], [-4.05, 5.469, 14.961], [-6.403, -1.446, 14.904], [-3.255, 1.277, 14.876], [-4.828, -3.3, 15.906], [-1.642, -0.536, 15.885], [-5.632, 0.848, 15.92], [-2.466, 3.591, 15.926], [-1.649, 5.884, 16.94], [-4.832, 3.133, 16.934], [-0.856, 1.753, 16.899], [-4.037, -1.003, 16.904], [-7.23, 2.666, 17.914], [-4.044, 5.443, 17.924], [-6.424, -1.478, 17.916], [-3.247, 1.285, 17.913], [-2.456, 3.579, 18.846], [-5.644, 0.836, 18.918], [-1.637, -0.553, 18.902], [-4.837, -3.35, 18.895]]}}], "notes_on_the_results": {"notes": ["in cell 1 one or more of the contact's atoms have at least four N neighbours, as in their nitride, which the mixed layer's thickness can miss; the barrier is that of this reacted interface", "in cell 1 the two interfaces together hold much more N than the semiconductor's formula gives, as the search could add and remove atoms; a real contact with less N to draw on could have another barrier", "the search could add or remove atoms at the chemical potentials given, as if from a reservoir, and the interface energy includes what that gained; had the two crystals been their only source, with pure elements left over, the same cells would give 1.85 J/m², or less if those elements reacted in turn"]}, "run_times": ["structure search with the learned potential PET-MAD (170 atoms): 847 s on 16 vCPUs (AMD EPYC).", "r²SCAN relaxation in our DFT code (170 atoms): 377 s on 16 vCPUs (AMD EPYC).", "r²SCAN single point in our DFT code (170 atoms): 1,058 s on 16 vCPUs (AMD EPYC)."]}